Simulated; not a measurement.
{"formula": "Y6C4Te", "space_group": "Cmcm", "property": "plasma frequency and Fermi velocity", "method": {"name": "r²SCAN", "program": "The DFT code and BoltzTraP2 26.3.1", "known_error": "In our tests on 28 metals, its plasma frequencies missed the measured ones by 13% in the median and were mostly too high, most of all in the magnets Fe and FeSn, at 1.7 and 2.6 times the measured."}, "notes": ["BoltzTraP2 interpolated the bands from 258 irreducible k-points. The sums over the Fermi surface are at 300 K, without spin–orbit coupling. The plasma frequency is Drude's, unscreened. All electrons are taken to have one mean free path λ, which isn't calculated. Correlations that make electrons heavier are left out."], "structure": {"cell": {"a": 3.735, "b": 12.27, "c": 19.041}, "sites": [["Y", "4a", 0, 0, 0], ["Y", "4c", 0, 0.1488, 0.25], ["Y", "8f", 0, 0.2761, 0.576], ["Y", "8f", 0, 0.4657, 0.1452], ["C", "8f", 0, 0.0903, 0.1288], ["C", "8f", 0, 0.363, 0.042], ["Te", "4c", 0, 0.84, 0.25]], "relaxed_in": "r²SCAN", "starting_structure": "a calculated one from the Alexandria database"}, "values": {"plasma_frequency_eV": 1.47, "rms_fermi_velocity_1e5_m_per_s": 2.7, "resistivity_times_mean_free_path_1e-16_ohm_m2": 66.2, "lowest_plasma_frequency_eV": 0.85, "highest_plasma_frequency_eV": 2.07, "resistivity_times_mean_free_path_along_best_axis_1e-16_ohm_m2": 36.7, "resistivity_times_mean_free_path_along_worst_axis_1e-16_ohm_m2": 172}, "ground_state": {"method": "r²SCAN", "program": "dft", "energy_above_hull_meV_per_atom": 54, "magnetic_order": "none"}, "notes_on_the_results": {"notes": ["The plasma frequency is 2.07 eV along a, 1.20 along b and 0.85 along c, with a root mean square of 1.47. On their own k-mesh, these sums have 0.22 states per eV and atom at the Fermi level.", "The resistivity times λ is 36.7 × 10⁻¹⁶ Ω m² along a, 81.7 along b and 172 along c, with a harmonic mean of 66.2."]}, "run_times": {"this_property": ["r²SCAN single point with band energies, 5 runs (22 atoms, 96 k-points): from 13 s (bands at 110 k-points) to 1.7 min (bands at 258 k-points) on 16 vCPUs, summing to 4.3 min.", "BoltzTraP2, band interpolation and Boltzmann transport, 3 runs (22 atoms, 8 bands): from 3 s (54 irreducible k-points) to 4 s (258 irreducible k-points) on 4 vCPUs (AMD EPYC), summing to 11 s.", "Together these used 69 vCPU-minutes."]}}